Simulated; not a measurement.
{"formula": "V6SnSi", "space_group": "Pm-3", "property": "magnetic ordering temperature, exchange couplings and magnons", "method": {"name": "r²SCAN linear response, with a classical Monte Carlo", "program": "The DFT code and UppASD 6.0.2"}, "notes": ["The spins are turned slightly, with all the electrons free to relax, and the energy is mapped on E = −Σ J e·e over pairs of unit vectors, so a positive J favours parallel spins.", "The Curie–Weiss temperature is much rougher than an ordering temperature, and can have the wrong sign where couplings compete.", "A coupling's neighbours are the number of such pairs that an atom of its first site has, on average.", "The values leave out spin–orbit coupling."], "caution": "Some of these results are doubtful; see the notes after them.", "structure": {"cell": {"a": 4.81}, "sites": [["V", "6f", 0.2668, 0, 0.5], ["Sn", "1a", 0, 0, 0], ["Si", "1b", 0.5, 0.5, 0.5]], "relaxed_in": "r²SCAN", "starting_structure": "a calculated one from the Materials Project"}, "values": {"curie_temperature_K": 7.1, "mean_field_temperature_K": 17, "curie_weiss_temperature_K": 17, "model_keeps_the_order": true, "magnon_bandwidth_meV": 86, "mean_spins_with_what_they_induce_μB": {"V": 0.24}, "chief_couplings": [{"pair": "V–V", "distance_Å": 2.24, "neighbours": 1, "J_meV": -1.66}, {"pair": "V–V", "distance_Å": 2.57, "neighbours": 1, "J_meV": -0.91}, {"pair": "V–V", "distance_Å": 2.95, "neighbours": 8, "J_meV": -0.55}, {"pair": "V–V", "distance_Å": 4.41, "neighbours": 8, "J_meV": 0.19}, {"pair": "V–V", "distance_Å": 4.59, "neighbours": 8, "J_meV": 0.11}, {"pair": "V–V", "distance_Å": 4.81, "neighbours": 2, "J_meV": 0.83}, {"pair": "V–V", "distance_Å": 4.81, "neighbours": 4, "J_meV": -0.02}, {"pair": "V–V", "distance_Å": 7.05, "neighbours": 1, "J_meV": 0.28}]}, "ground_state": {"method": "r²SCAN", "program": "dft", "energy_above_hull_meV_per_atom": 48, "magnetic_order": "ferromagnetic", "kind_of_order_is_decided_in_this_method": false}, "notes_on_the_results": {"notes": ["No d or f shell in it has a moment of over 0.25 μB, so the model takes the atoms with the largest moments for its spins. Such moments needn't act as rigid spins, so its temperatures may be far off.", "In this calculation it is a metal.", "All of one atom's couplings add up to: V +4.40 meV. The model fades them out between 12 and 24 Å, and each sum is of the faded ones, though the chief couplings are given whole. Couplings that aren't listed change these sums markedly.", "In the model this order is stable against every small turn, so no spiral, canting or other order lies lower. But the DFT code, with all the couplings that its k-mesh gives and none faded out, warned that the order is unstable. So it is doubtful that the order holds, though the model keeps it.", "Moments this small change their size as they turn, which the model leaves out, so the temperatures may be wrong by a factor of two or more. Couplings that oppose this order cancel 67% of those that favour it. The Monte Carlo's figure is sensitive to errors in that share.", "The magnons are from linear spin-wave theory without anisotropy, and the stiffness D of ħω = Dq² is 564 meV Å². That is an exchange stiffness A of 2.9 pJ/m. But the long waves depend too much on distant couplings for that to be given as a value. The higher magnons would be broadened by the electrons' spin flips. The model holds these small moments at a fixed size, so its magnons may be far off.", "The response is on a k-mesh of 864 points, with a smearing of 0.1 eV.", "A metal's distant couplings converge slowly. In our test on 142 metals of up to 16 atoms, by the force theorem, a k-mesh 1.5 times as fine, with the couplings faded out by 36 Å, changed the mean-field temperature by a median 1%. It changed those stiffnesses and magnon speeds that we would give as values by a median 3%, and one in ten by over 14%, and it reversed the order's stability against small turns in 9 of the metals.", "The remaining notes are on the crystal's structure and ground state.", "The magnetic order is undecided, since the lowest states are too close to rank with confidence. DFT often gives a metal weak moments that the real one lacks, so this one's may not be real."]}, "run_times": {"this_property": ["r²SCAN single point (8 atoms, 128 k-points, spin-polarised, light settings): 4 s on 4 vCPUs (AMD EPYC).", "r²SCAN single point with exchange couplings (8 atoms, 864 k-points, spin-polarised): 23 min on 8 vCPUs (Intel Xeon).", "UppASD, classical Heisenberg Monte Carlo temperature scan with the model's ground state and spin waves (6 spins and 9,210 couplings per cell, supercells of some thousands of spins): 6.1 min on 4 vCPUs (AMD EPYC).", "Together these used 3.5 vCPU-hours."]}}